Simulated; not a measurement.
{"formula": "Mg4ZnO5", "space_group": "C2/m", "property": "point defect", "of": {"defect": "O vacancy", "site": ["O", "4i", 0.3974, 0, 0.1022]}, "method": {"name": "HSE06 supercell at one k-point, with the atoms held where r²SCAN left them after a search in PBEsol, and corrected for its size", "program": "VASP 6.6.1, with our DFT code for the band gap and the permittivities, and pydefect 0.10.1 for the correction", "known_error": "Seven anion vacancies' levels were 0.5 eV from measured ones on average."}, "notes": ["The remaining notes are on the crystal's structure and ground state.", "The gap in r²SCAN is typically 20 to 30% too narrow, by our tests."], "caution": "Some of these results are doubtful; see the notes after them.", "structure": {"cell": {"a": 9.89, "b": 2.984, "c": 7.304, "beta": 119.53}, "sites": [["Mg", "4i", 0.2017, 0, 0.7996], ["Mg", "4i", 0.4016, 0, 0.602], ["Zn", "2a", 0, 0, 0], ["O", "2c", 0, 0, 0.5], ["O", "4i", 0.2013, 0, 0.303], ["O", "4i", 0.3974, 0, 0.1022]], "relaxed_in": "r²SCAN", "starting_structure": "a calculated one from the Alexandria database"}, "values": {"host_band_gap_eV": 5.4, "stable_charges": [2, 1, 0], "further_charges_may_be_stable": true, "transition_levels": [{"charges": "+2/+1", "above_valence_band_eV": 2.48, "below_conduction_band_eV": 2.92}, {"charges": "+1/0", "above_valence_band_eV": 2.98, "below_conduction_band_eV": 2.42}]}, "ground_state": {"method": "r²SCAN", "program": "our DFT code", "energy_above_hull_meV_per_atom": 18, "magnetic_order": "none"}, "notes_on_the_results": {"notes": ["Charges from +2 to 0 were calculated, in a supercell of 100 atoms whose images lie 9.9 Å apart. There, at one mean-value k-point, away from Γ, VASP relaxed eight defect structures with PBEsol, and then, with r²SCAN, the best at each charge that the defect held. A relaxation stops, often at its first step in the second functional, once it is predicted to gain under 4 meV more in the first or 8 meV in the second, and that gain is counted. One that runs out of steps may have up to 50 meV left. The size correction (after Kumagai and Oba) uses a static permittivity of 11.5 to 12.3 by axis. Of three sites it is on the one that is lowest at a charge of +2, by 0.41 and 0.66 eV in PBEsol. Its other charges were started only there, and on another site its levels may differ.", "VASP then ran HSE06 on three of the defect's structures and on the perfect cell, with the atoms held. Those are the states that were stable in r²SCAN or might become so, and the hybrid hasn't tested any other charge. The valence-band top is the perfect cell's highest level, moved by r²SCAN's step from its k-point to the true top, and the gap of 5.4 eV is HSE06's by our DFT code.", "As the Fermi level rises through the gap, the defect's charge goes from +2 to +1, then 0. (+2/+1) lies 2.48 eV above the valence-band top and 2.92 eV below the conduction-band bottom. (+1/0) lies 2.98 eV above the valence-band top and 2.42 eV below the conduction-band bottom. No negative state was found to be stable in the gap.", "Counting from the valence-band top, the study from r²SCAN's energies, in the same gap, has (+2/+1) at 2.54 eV; (+1/0) at 3.05 eV.", "At a charge of +2, its 4 nearest Mg (at first 2.10 Å away) move about 0.2 Å outwards, and its 2 nearest Zn (at first 2.14 Å away) move about 0.15 Å outwards. At a charge of +1, with one unpaired electron, its 4 nearest Mg (at first 2.10 Å away) move about 0.1 Å outwards, and its 2 nearest Zn (at first 2.14 Å away) move by under 0.05 Å on average. At a charge of 0, its 4 nearest Mg (at first 2.10 Å away) move about 0.05 Å outwards, and its 2 nearest Zn (at first 2.14 Å away) move about 0.25 Å inwards.", "No run was made at a negative charge, since the search stops where PBEsol shows no level of the defect's own for more electrons, so such a state isn't ruled out.", "HSE06 often makes so wide a gap too narrow, by a few tenths of an eV or, in the widest, by over 2 eV, so levels may lie further from one edge or both than is given, and one just inside the true gap may be missed."]}, "run_times": {"this_property": ["Our DFT code, r²SCAN single point (10 atoms, 108 k-points): 5 s on 4 vCPUs (Intel Xeon 6975P-C).", "Our DFT code, HSE06 single point with band energies (10 atoms, 81 k-points, bands at 4 k-points): 25 s on 16 vCPUs (AMD EPYC).", "Our DFT code, r²SCAN single point with band energies (10 atoms, 225 k-points, bands at 4 k-points): 6 s on 4 vCPUs (AMD EPYC 9R45).", "Our DFT code, r²SCAN DFPT Γ-point phonons, permittivity and Born charges with their ground state (10 atoms, 108 k-points, further k-points of its own for the field's response): 68 s on 4 vCPUs (Intel Xeon Platinum 8488C).", "pydefect, finite-size charge corrections, 10 runs: 2 to 3 s each on 4 vCPUs, summing to 22 s.", "Its runs, timed or not, include those on the perfect crystal, and the semilocal search for the defect's structures."]}}